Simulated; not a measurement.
{"material": "amorphous Si₀.₉La₀.₁O₁.₆₇N₀.₁₉ on GaN", "family": "amorphous insulators on GaN and silicon carbide", "design": {"channel": "GaN", "host": "Si", "guest": "La", "share": 0.1, "nitrogen": 0.1}, "what": "one periodic stack of amorphous Si₀.₉La₀.₁O₁.₆₇N₀.₁₉ and GaN(0001), with two interfaces", "formula": "Ga120La4H18N128O79Si38", "method": "Quenched from the melt with the learned potential PET-MAD, and partly relaxed in r²SCAN with the channel's inner planes held. The barriers use this stack's line-up, HSE06 edges for the channel, and dielectric-dependent PBE0 edges for the vibrating glass. The channel is two mirrored halves, whose backs are capped with hydrogen and face each other across a gap.", "check_against_measurements": {"summary": "Barriers for holes were compared with 18 photoemission values from three groups, mostly of simple oxides on GaN. A change of insulator within one group's values was 0.63 eV off, against 1.03 eV for predicting no change, but among the metal oxides alone it was hardly better than predicting no change. Barriers for electrons failed the same check (1.6 eV off, no better than no change), and oxynitrides, the interface's own dipole and the other properties are unchecked.", "properties": {"barrier for holes": {"bar": "missed, with an error in a change of 0.63 eV, where 0.5 was allowed and predicting no change gives 1.03", "least_change_taken_as_resolved": "0.65 eV"}}, "failed": {"barrier for electrons": "an error in a change of 1.63 eV, against a bar of 0.50 and 1.60 for predicting no change"}}, "known_limit": "Against 12 measured cases on GaN and SiC, ten of this method's conduction edges were within about 0.8 eV, as often high as low. MgO's was about 3 eV too low, and that of an oxide of Al and Ti 1.5 eV too high. So a change in the barrier for electrons between insulators was no better than predicting none.", "caveats": ["By our own rule, a cell is partly crystallised if its cations' strongest Bragg peak is over half a perfect crystal's. Glassy ones have 0.15 to 0.4 of it, and some lie between.", "The hybrid's gaps of these glasses can miss those of real films by about 2 eV either way. Silica's is 9.9 eV against a measured 8.9 (Afanas'ev and Stesmans, 2000), and MgO's barriers on GaN are 2.3 eV for holes and 0.1 for electrons, against a measured 1.2 and 2.8 (Supardan and colleagues, 2019)."], "against_photoemission": "This very pair wasn't compared. In the check's SiO₂ on GaN, the barrier for holes is within 0.1 eV of the median of 2 series of measurements (whose values span 1.2 eV). Nitrogen moves the valence edge, and this design may miss by another amount.", "quench_ps": 13.8, "partly_crystallised": false, "strongest_bragg_peak_of_the_cations": 0.202, "barriers_ev": {"electrons": 4.5, "holes": -0.148}, "r2scan_gap_at_one_k_point_ev": 0.085, "largest_force_left_ev_angstrom": 0.06, "structure_from_learned_potential": {"lattice_angstrom": [[9.567, 5.524, 0.0], [-9.567, 5.524, 0.0], [0.0, 0.0, 48.015]], "sites_fractional": [["Ga", 0.9985, 0.5056, 0.5854], ["Ga", 0.1595, 0.8351, 0.5831], ["Ga", 0.9892, 0.0005, 0.5838], ["Ga", 0.1488, 0.3269, 0.5836], ["Ga", 0.3281, 0.6598, 0.5859], ["Ga", 0.3267, 0.1663, 0.5812], ["Ga", 0.494, 0.4959, 0.5799], ["Ga", 0.6564, 0.8235, 0.5877], ["Ga", 0.489, 0.9954, 0.5854], ["Ga", 0.6628, 0.3332, 0.5838], ["Ga", 0.8348, 0.672, 0.5869], ["Ga", 0.822, 0.1663, 0.5817], ["N", 0.1682, 0.6716, 0.5716], ["N", 0.3272, 0.9989, 0.5704], ["N", 0.1593, 0.1648, 0.5707], ["N", 0.322, 0.4912, 0.5705], ["N", 0.4944, 0.8304, 0.5728], ["N", 0.4953, 0.3303, 0.5695], ["N", 0.6653, 0.6649, 0.5714], ["N", 0.8193, 0.9953, 0.5714], ["N", 0.6551, 0.163, 0.5705], ["N", 0.8294, 0.5032, 0.5724], ["N", 0.9954, 0.8359, 0.5704], ["N", 0.9876, 0.3366, 0.5696], ["Ga", 0.1674, 0.6672, 0.5306], ["Ga", 0.3331, 0.9993, 0.5297], ["Ga", 0.1653, 0.1665, 0.5298], ["Ga", 0.331, 0.499, 0.5298], ["Ga", 0.4999, 0.833, 0.5313], ["Ga", 0.5001, 0.3328, 0.5291], ["Ga", 0.6685, 0.668, 0.5305], ["Ga", 0.8309, 0.9986, 0.5304], ["Ga", 0.6649, 0.166, 0.5299], ["Ga", 0.8335, 0.5012, 0.531], ["Ga", 0.9992, 0.8334, 0.53], ["Ga", 0.9985, 0.3345, 0.5296], ["N", 0.0, 0.5, 0.5169], ["N", 0.1667, 0.8333, 0.5169], ["N", 0.0, 0.0, 0.5169], ["N", 0.1667, 0.3333, 0.5169], ["N", 0.3333, 0.6667, 0.5169], ["N", 0.3333, 0.1667, 0.5169], ["N", 0.5, 0.5, 0.5169], ["N", 0.6667, 0.8333, 0.5169], ["N", 0.5, 0.0, 0.5169], ["N", 0.6667, 0.3333, 0.5169], ["N", 0.8333, 0.6667, 0.5169], ["N", 0.8333, 0.1667, 0.5169], ["Ga", 0.0, 0.5, 0.4762], ["Ga", 0.1667, 0.8333, 0.4762], ["Ga", 0.0, 0.0, 0.4762], ["Ga", 0.1667, 0.3333, 0.4762], ["Ga", 0.3333, 0.6667, 0.4762], ["Ga", 0.3333, 0.1667, 0.4762], ["Ga", 0.5, 0.5, 0.4762], ["Ga", 0.6667, 0.8333, 0.4762], ["Ga", 0.5, 0.0, 0.4762], ["Ga", 0.6667, 0.3333, 0.4762], ["Ga", 0.8333, 0.6667, 0.4762], ["Ga", 0.8333, 0.1667, 0.4762], ["N", 0.1667, 0.6667, 0.4628], ["N", 0.3333, 1.0, 0.4628], ["N", 0.1667, 0.1667, 0.4628], ["N", 0.3333, 0.5, 0.4628], ["N", 0.5, 0.8333, 0.4628], ["N", 0.5, 0.3333, 0.4628], ["N", 0.6667, 0.6667, 0.4628], ["N", 0.8333, 1.0, 0.4628], ["N", 0.6667, 0.1667, 0.4628], ["N", 0.8333, 0.5, 0.4628], ["N", 0.0, 0.8333, 0.4628], ["N", 1.0, 0.3333, 0.4628], ["Ga", 0.1667, 0.6667, 0.4221], ["Ga", 0.3333, 1.0, 0.4221], ["Ga", 0.1667, 0.1667, 0.4221], ["Ga", 0.3333, 0.5, 0.4221], ["Ga", 0.5, 0.8333, 0.4221], ["Ga", 0.5, 0.3333, 0.4221], ["Ga", 0.6667, 0.6667, 0.4221], ["Ga", 0.8333, 1.0, 0.4221], ["Ga", 0.6667, 0.1667, 0.4221], ["Ga", 0.8333, 0.5, 0.4221], ["Ga", 0.0, 0.8333, 0.4221], ["Ga", 1.0, 0.3333, 0.4221], ["N", 0.0, 0.5, 0.4087], ["N", 0.1667, 0.8333, 0.4087], ["N", 0.0, 0.0, 0.4087], ["N", 0.1667, 0.3333, 0.4087], ["N", 0.3333, 0.6667, 0.4087], ["N", 0.3333, 0.1667, 0.4087], ["N", 0.5, 0.5, 0.4087], ["N", 0.6667, 0.8333, 0.4087], ["N", 0.5, 0.0, 0.4087], ["N", 0.6667, 0.3333, 0.4087], ["N", 0.8333, 0.6667, 0.4087], ["N", 0.8333, 0.1667, 0.4087], ["Ga", 0.0, 0.5, 0.368], ["Ga", 0.1667, 0.8333, 0.368], ["Ga", 0.0, 0.0, 0.368], ["Ga", 0.1667, 0.3333, 0.368], ["Ga", 0.3333, 0.6667, 0.368], ["Ga", 0.3333, 0.1667, 0.368], ["Ga", 0.5, 0.5, 0.368], ["Ga", 0.6667, 0.8333, 0.368], ["Ga", 0.5, 0.0, 0.368], ["Ga", 0.6667, 0.3333, 0.368], ["Ga", 0.8333, 0.6667, 0.368], ["Ga", 0.8333, 0.1667, 0.368], ["N", 0.1667, 0.6667, 0.3547], ["N", 0.3333, 1.0, 0.3547], ["N", 0.1667, 0.1667, 0.3547], ["N", 0.3333, 0.5, 0.3547], ["N", 0.5, 0.8333, 0.3547], ["N", 0.5, 0.3333, 0.3547], ["N", 0.6667, 0.6667, 0.3547], ["N", 0.8333, 1.0, 0.3547], ["N", 0.6667, 0.1667, 0.3547], ["N", 0.8333, 0.5, 0.3547], ["N", 0.0, 0.8333, 0.3547], ["N", 1.0, 0.3333, 0.3547], ["H", 0.3333, 1.0, 0.3334], ["H", 0.1667, 0.1667, 0.3334], ["H", 0.3333, 0.5, 0.3334], ["H", 0.5, 0.8333, 0.3334], ["H", 0.6667, 0.6667, 0.3334], ["H", 0.6667, 0.1667, 0.3334], ["H", 0.8333, 0.5, 0.3334], ["H", 0.0, 0.8333, 0.3334], ["H", 1.0, 0.3333, 0.3334], ["Ga", 0.0037, 0.4949, 0.9994], ["Ga", 0.1717, 0.8375, 0.9989], ["Ga", 0.0027, 0.0017, 0.002], ["Ga", 0.1684, 0.3296, 0.0028], ["Ga", 0.3459, 0.6635, 0.9998], ["Ga", 0.3336, 0.1648, 0.0034], ["Ga", 0.502, 0.4955, 0.9985], ["Ga", 0.6629, 0.8323, 0.9995], ["Ga", 0.509, 0.0022, 0.0036], ["Ga", 0.6634, 0.3308, 0.9986], ["Ga", 0.8327, 0.6711, 0.9982], ["Ga", 0.8373, 0.1697, 0.0044], ["N", 0.1729, 0.667, 0.0097], ["N", 0.337, 0.9965, 0.0138], ["N", 0.1644, 0.163, 0.0156], ["N", 0.3362, 0.4939, 0.0139], ["N", 0.5018, 0.8311, 0.015], ["N", 0.5006, 0.3295, 0.0145], ["N", 0.6673, 0.667, 0.0122], ["N", 0.8332, 0.9976, 0.0127], ["N", 0.6729, 0.1728, 0.016], ["N", 0.8367, 0.5037, 0.0098], ["N", 0.0019, 0.8325, 0.0127], ["N", 0.0035, 0.3356, 0.0154], ["Ga", 0.1681, 0.667, 0.0531], ["Ga", 0.3336, 0.9992, 0.0546], ["Ga", 0.1663, 0.1664, 0.0555], ["Ga", 0.3346, 0.4993, 0.0543], ["Ga", 0.5005, 0.8327, 0.0549], ["Ga", 0.5008, 0.3334, 0.0545], ["Ga", 0.6664, 0.6662, 0.0535], ["Ga", 0.8327, 0.9988, 0.0545], ["Ga", 0.6672, 0.1682, 0.0555], ["Ga", 0.8332, 0.5001, 0.053], ["Ga", 0.0001, 0.8326, 0.054], ["Ga", 0.0008, 0.3343, 0.0554], ["N", 0.0, 0.5, 0.0674], ["N", 0.1667, 0.8333, 0.0674], ["N", 0.0, 0.0, 0.0674], ["N", 0.1667, 0.3333, 0.0674], ["N", 0.3333, 0.6667, 0.0674], ["N", 0.3333, 0.1667, 0.0674], ["N", 0.5, 0.5, 0.0674], ["N", 0.6667, 0.8333, 0.0674], ["N", 0.5, 0.0, 0.0674], ["N", 0.6667, 0.3333, 0.0674], ["N", 0.8333, 0.6667, 0.0674], ["N", 0.8333, 0.1667, 0.0674], ["Ga", 0.0, 0.5, 0.1082], ["Ga", 0.1667, 0.8333, 0.1082], ["Ga", 0.0, 0.0, 0.1082], ["Ga", 0.1667, 0.3333, 0.1082], ["Ga", 0.3333, 0.6667, 0.1082], ["Ga", 0.3333, 0.1667, 0.1082], ["Ga", 0.5, 0.5, 0.1082], ["Ga", 0.6667, 0.8333, 0.1082], ["Ga", 0.5, 0.0, 0.1082], ["Ga", 0.6667, 0.3333, 0.1082], ["Ga", 0.8333, 0.6667, 0.1082], ["Ga", 0.8333, 0.1667, 0.1082], ["N", 0.1667, 0.6667, 0.1215], ["N", 0.3333, 1.0, 0.1215], ["N", 0.1667, 0.1667, 0.1215], ["N", 0.3333, 0.5, 0.1215], ["N", 0.5, 0.8333, 0.1215], ["N", 0.5, 0.3333, 0.1215], ["N", 0.6667, 0.6667, 0.1215], ["N", 0.8333, 1.0, 0.1215], ["N", 0.6667, 0.1667, 0.1215], ["N", 0.8333, 0.5, 0.1215], ["N", 0.0, 0.8333, 0.1215], ["N", 1.0, 0.3333, 0.1215], ["Ga", 0.1667, 0.6667, 0.1623], ["Ga", 0.3333, 1.0, 0.1623], ["Ga", 0.1667, 0.1667, 0.1623], ["Ga", 0.3333, 0.5, 0.1623], ["Ga", 0.5, 0.8333, 0.1623], ["Ga", 0.5, 0.3333, 0.1623], ["Ga", 0.6667, 0.6667, 0.1623], ["Ga", 0.8333, 1.0, 0.1623], ["Ga", 0.6667, 0.1667, 0.1623], ["Ga", 0.8333, 0.5, 0.1623], ["Ga", 0.0, 0.8333, 0.1623], ["Ga", 1.0, 0.3333, 0.1623], ["N", 0.0, 0.5, 0.1756], ["N", 0.1667, 0.8333, 0.1756], ["N", 0.0, 0.0, 0.1756], ["N", 0.1667, 0.3333, 0.1756], ["N", 0.3333, 0.6667, 0.1756], ["N", 0.3333, 0.1667, 0.1756], ["N", 0.5, 0.5, 0.1756], ["N", 0.6667, 0.8333, 0.1756], ["N", 0.5, 0.0, 0.1756], ["N", 0.6667, 0.3333, 0.1756], ["N", 0.8333, 0.6667, 0.1756], ["N", 0.8333, 0.1667, 0.1756], ["Ga", 0.0, 0.5, 0.2164], ["Ga", 0.1667, 0.8333, 0.2164], ["Ga", 0.0, 0.0, 0.2164], ["Ga", 0.1667, 0.3333, 0.2164], ["Ga", 0.3333, 0.6667, 0.2164], ["Ga", 0.3333, 0.1667, 0.2164], ["Ga", 0.5, 0.5, 0.2164], ["Ga", 0.6667, 0.8333, 0.2164], ["Ga", 0.5, 0.0, 0.2164], ["Ga", 0.6667, 0.3333, 0.2164], ["Ga", 0.8333, 0.6667, 0.2164], ["Ga", 0.8333, 0.1667, 0.2164], ["N", 0.1667, 0.6667, 0.2297], ["N", 0.3333, 1.0, 0.2297], ["N", 0.1667, 0.1667, 0.2297], ["N", 0.3333, 0.5, 0.2297], ["N", 0.5, 0.8333, 0.2297], ["N", 0.5, 0.3333, 0.2297], ["N", 0.6667, 0.6667, 0.2297], ["N", 0.8333, 1.0, 0.2297], ["N", 0.6667, 0.1667, 0.2297], ["N", 0.8333, 0.5, 0.2297], ["N", 0.0, 0.8333, 0.2297], ["N", 1.0, 0.3333, 0.2297], ["H", 0.3333, 1.0, 0.2509], ["H", 0.1667, 0.1667, 0.2509], ["H", 0.3333, 0.5, 0.2509], ["H", 0.5, 0.8333, 0.2509], ["H", 0.6667, 0.6667, 0.2509], ["H", 0.6667, 0.1667, 0.2509], ["H", 0.8333, 0.5, 0.2509], ["H", 0.0, 0.8333, 0.2509], ["H", 1.0, 0.3333, 0.2509], ["N", 0.2048, 0.2525, 0.8804], ["O", 0.2983, 0.0131, 0.6693], ["Si", 0.4805, 0.6162, 0.6351], ["O", 0.7179, 0.0098, 0.7664], ["Si", 0.7573, 0.4918, 0.8347], ["Si", 0.6667, 0.1106, 0.8893], ["O", 0.9126, 0.9534, 0.86], ["O", 0.5045, 0.0814, 0.8296], ["O", 0.8529, 0.4025, 0.6578], ["O", 0.7762, 0.1338, 0.623], ["Si", 0.0134, 0.5234, 0.6531], ["Si", 0.1682, 0.0115, 0.9495], ["N", 0.472, 0.0145, 0.6256], ["Si", 0.5602, 0.4585, 0.9325], ["Si", 0.9399, 0.1356, 0.6333], ["O", 0.7197, 0.5153, 0.8664], ["Si", 0.072, 0.2618, 0.7744], ["Si", 0.7822, 0.907, 0.8814], ["O", 0.151, 0.0618, 0.8347], ["Si", 0.7355, 0.4139, 0.8887], ["O", 0.7263, 0.204, 0.7962], ["Si", 0.7574, 0.315, 0.6839], ["Si", 0.3878, 0.4084, 0.6796], ["N", 0.9426, 0.2821, 0.7562], ["O", 0.5783, 0.0063, 0.969], ["Si", 0.549, 0.2584, 0.7514], ["O", 0.7797, 0.7132, 0.7649], ["N", 0.9582, 0.9973, 0.6233], ["O", 0.9139, 0.4882, 0.8915], ["Si", 0.5898, 0.2101, 0.808], ["Si", 0.0957, 0.3185, 0.6758], ["O", 0.2834, 0.1355, 0.9673], ["O", 0.323, 0.3262, 0.826], ["Si", 0.0152, 0.3167, 0.9499], ["O", 0.4771, 0.3417, 0.6659], ["O", 0.4906, 0.7956, 0.9182], ["O", 0.1769, 0.0933, 0.7076], ["La", 0.7746, 0.0095, 0.8134], ["O", 0.5625, 0.4532, 0.966], ["O", 0.6285, 0.3517, 0.8235], ["O", 0.0449, 0.6517, 0.6737], ["Si", 0.6876, 0.1482, 0.9537], ["O", 0.6294, 0.5979, 0.7145], ["Si", 0.9952, 0.8759, 0.6363], ["O", 0.7041, 0.4669, 0.9192], ["O", 0.0248, 0.2945, 0.9173], ["O", 0.619, 0.754, 0.6245], ["O", 0.1123, 0.7837, 0.9002], ["O", 0.6458, 0.1658, 0.6692], ["O", 0.0277, 0.9017, 0.669], ["O", 0.4011, 0.1988, 0.7357], ["O", 0.6967, 0.8334, 0.9588], ["O", 0.1081, 0.4581, 0.6631], ["O", 0.4588, 0.5694, 0.6676], ["Si", 0.0048, 0.9211, 0.8381], ["Si", 0.2709, 0.2244, 0.7286], ["Si", 0.3064, 0.2025, 0.8992], ["O", 0.2343, 0.3171, 0.6655], ["O", 0.6628, 0.7771, 0.8038], ["O", 0.6776, 0.2825, 0.9626], ["Si", 0.329, 0.4599, 0.8079], ["O", 0.3503, 0.179, 0.6229], ["La", 0.4089, 0.7025, 0.8707], ["O", 0.7849, 0.6184, 0.8157], ["O", 0.3453, 0.6115, 0.6219], ["O", 0.4276, 0.323, 0.9185], ["O", 0.4441, 0.5085, 0.7837], ["O", 0.9568, 0.1718, 0.6659], ["Si", 0.7161, 0.5208, 0.7197], ["O", 0.1753, 0.2275, 0.754], ["O", 0.2533, 0.5124, 0.8981], ["Si", 0.0372, 0.663, 0.7081], ["O", 0.85, 0.7158, 0.9572], ["N", 0.6819, 0.2569, 0.8783], ["O", 0.6847, 0.3943, 0.6977], ["O", 0.5627, 0.6037, 0.9255], ["La", 0.9868, 0.6328, 0.9316], ["O", 0.4371, 0.6534, 0.9681], ["Si", 0.9928, 0.3766, 0.7252], ["O", 0.1339, 0.3024, 0.9657], ["Si", 0.4224, 0.048, 0.8594], ["O", 0.3534, 0.5746, 0.8313], ["N", 0.3661, 0.1614, 0.8694], ["O", 0.6451, 0.7768, 0.8706], ["Si", 0.1371, 0.7801, 0.8673], ["N", 0.6305, 0.303, 0.6229], ["O", 0.2026, 0.0623, 0.9178], ["Si", 0.2599, 0.2087, 0.8492], ["O", 0.8561, 0.1911, 0.9636], ["O", 0.1535, 0.8612, 0.9594], ["O", 0.1319, 0.632, 0.8607], ["O", 0.6505, 0.4267, 0.7488], ["O", 0.6488, 0.1915, 0.7441], ["O", 0.0335, 0.3589, 0.8651], ["Si", 0.3258, 0.0213, 0.6363], ["O", 0.0195, 0.7927, 0.85], ["Si", 0.9922, 0.4786, 0.8618], ["Si", 0.6346, 0.1549, 0.6356], ["O", 0.0934, 0.3263, 0.7093], ["O", 0.8397, 0.8831, 0.9126], ["O", 0.6901, 0.1146, 0.9223], ["O", 0.9265, 0.8807, 0.8086], ["O", 0.9836, 0.1439, 0.7971], ["O", 0.8926, 0.4679, 0.8367], ["O", 0.3573, 0.3786, 0.7126], ["O", 0.0382, 0.5654, 0.621], ["O", 0.0552, 0.2705, 0.617], ["Si", 0.7843, 0.7394, 0.7972], ["O", 0.8898, 0.7242, 0.6239], ["O", 0.2882, 0.89, 0.8552], ["O", 0.1789, 0.4024, 0.7916], ["O", 0.4928, 0.202, 0.7827], ["N", 0.0693, 0.5503, 0.7252], ["O", 0.167, 0.9098, 0.6222], ["Si", 0.8438, 0.8524, 0.945], ["O", 0.1405, 0.8352, 0.7111], ["O", 0.7656, 0.0476, 0.8785], ["O", 0.4948, 0.4708, 0.6202], ["O", 0.8821, 0.6299, 0.718], ["O", 0.5038, 0.9957, 0.8809], ["O", 0.8498, 0.2919, 0.7064], ["La", 0.5677, 0.6718, 0.7532], ["Si", 0.5286, 0.7175, 0.94], ["Si", 0.7623, 0.1708, 0.7626], ["O", 0.0175, 0.4635, 0.9598], ["Si", 0.1611, 0.9595, 0.6905], ["O", 0.9988, 0.9826, 0.9587], ["Si", 0.4995, 0.33, 0.6334], ["Si", 0.1371, 0.358, 0.89]]}, "structure_after_r2scan": {"lattice_angstrom": [[9.567, 5.524, 0.0], [-9.567, 5.524, 0.0], [0.0, 0.0, 48.015]], "sites_fractional": [["Ga", 0.9995, 0.5058, 0.5855], ["Ga", 0.1607, 0.8348, 0.5835], ["Ga", 0.9904, 0.9997, 0.5841], ["Ga", 0.1498, 0.3266, 0.5835], ["Ga", 0.3293, 0.6595, 0.586], ["Ga", 0.3279, 0.1657, 0.5815], ["Ga", 0.4953, 0.4958, 0.5801], ["Ga", 0.6578, 0.8233, 0.5875], ["Ga", 0.4914, 0.9964, 0.5857], ["Ga", 0.6637, 0.3324, 0.5839], ["Ga", 0.8363, 0.6719, 0.587], ["Ga", 0.8255, 0.1673, 0.5825], ["N", 0.1697, 0.6718, 0.5716], ["N", 0.3287, 0.999, 0.5705], ["N", 0.1606, 0.1644, 0.5708], ["N", 0.3232, 0.4909, 0.5704], ["N", 0.4955, 0.8305, 0.5728], ["N", 0.4959, 0.3298, 0.5694], ["N", 0.6666, 0.6646, 0.5713], ["N", 0.8211, 0.9958, 0.5714], ["N", 0.658, 0.163, 0.5705], ["N", 0.8303, 0.5032, 0.5723], ["N", 0.997, 0.8359, 0.5704], ["N", 0.9893, 0.3376, 0.5695], ["Ga", 0.1677, 0.6674, 0.5307], ["Ga", 0.3332, 0.9992, 0.53], ["Ga", 0.1655, 0.1664, 0.53], ["Ga", 0.3311, 0.4989, 0.53], ["Ga", 0.5, 0.8331, 0.5315], ["Ga", 0.5001, 0.3327, 0.5292], ["Ga", 0.6688, 0.6681, 0.5306], ["Ga", 0.8309, 0.9987, 0.5306], ["Ga", 0.6653, 0.1659, 0.5302], ["Ga", 0.8335, 0.5013, 0.5312], ["Ga", 0.9994, 0.8334, 0.5302], ["Ga", 0.9984, 0.3345, 0.5297], ["N", 0.0, 0.5, 0.5169], ["N", 0.1667, 0.8333, 0.5169], ["N", 0.0, 0.0, 0.5169], ["N", 0.1667, 0.3333, 0.5169], ["N", 0.3333, 0.6667, 0.5169], ["N", 0.3333, 0.1667, 0.5169], ["N", 0.5, 0.5, 0.5169], ["N", 0.6667, 0.8333, 0.5169], ["N", 0.5, 0.0, 0.5169], ["N", 0.6667, 0.3333, 0.5169], ["N", 0.8333, 0.6667, 0.5169], ["N", 0.8333, 0.1667, 0.5169], ["Ga", 0.0, 0.5, 0.4762], ["Ga", 0.1667, 0.8333, 0.4762], ["Ga", 0.0, 0.0, 0.4762], ["Ga", 0.1667, 0.3333, 0.4762], ["Ga", 0.3333, 0.6667, 0.4762], ["Ga", 0.3333, 0.1667, 0.4762], ["Ga", 0.5, 0.5, 0.4762], ["Ga", 0.6667, 0.8333, 0.4762], ["Ga", 0.5, 0.0, 0.4762], ["Ga", 0.6667, 0.3333, 0.4762], ["Ga", 0.8333, 0.6667, 0.4762], ["Ga", 0.8333, 0.1667, 0.4762], ["N", 0.1667, 0.6667, 0.4628], ["N", 0.3333, 1.0, 0.4628], ["N", 0.1667, 0.1667, 0.4628], ["N", 0.3333, 0.5, 0.4628], ["N", 0.5, 0.8333, 0.4628], ["N", 0.5, 0.3333, 0.4628], ["N", 0.6667, 0.6667, 0.4628], ["N", 0.8333, 1.0, 0.4628], ["N", 0.6667, 0.1667, 0.4628], ["N", 0.8333, 0.5, 0.4628], ["N", 0.0, 0.8333, 0.4628], ["N", 1.0, 0.3333, 0.4628], ["Ga", 0.1667, 0.6667, 0.4221], ["Ga", 0.3333, 1.0, 0.4221], ["Ga", 0.1667, 0.1667, 0.4221], ["Ga", 0.3333, 0.5, 0.4221], ["Ga", 0.5, 0.8333, 0.4221], ["Ga", 0.5, 0.3333, 0.4221], ["Ga", 0.6667, 0.6667, 0.4221], ["Ga", 0.8333, 1.0, 0.4221], ["Ga", 0.6667, 0.1667, 0.4221], ["Ga", 0.8333, 0.5, 0.4221], ["Ga", 0.0, 0.8333, 0.4221], ["Ga", 1.0, 0.3333, 0.4221], ["N", 0.0, 0.5, 0.4087], ["N", 0.1667, 0.8333, 0.4087], ["N", 0.0, 0.0, 0.4087], ["N", 0.1667, 0.3333, 0.4087], ["N", 0.3333, 0.6667, 0.4087], ["N", 0.3333, 0.1667, 0.4087], ["N", 0.5, 0.5, 0.4087], ["N", 0.6667, 0.8333, 0.4087], ["N", 0.5, 0.0, 0.4087], ["N", 0.6667, 0.3333, 0.4087], ["N", 0.8333, 0.6667, 0.4087], ["N", 0.8333, 0.1667, 0.4087], ["Ga", 0.0, 0.5, 0.368], ["Ga", 0.1667, 0.8333, 0.368], ["Ga", 0.0, 0.0, 0.368], ["Ga", 0.1667, 0.3333, 0.368], ["Ga", 0.3333, 0.6667, 0.368], ["Ga", 0.3333, 0.1667, 0.368], ["Ga", 0.5, 0.5, 0.368], ["Ga", 0.6667, 0.8333, 0.368], ["Ga", 0.5, 0.0, 0.368], ["Ga", 0.6667, 0.3333, 0.368], ["Ga", 0.8333, 0.6667, 0.368], ["Ga", 0.8333, 0.1667, 0.368], ["N", 0.1667, 0.6667, 0.3547], ["N", 0.3333, 1.0, 0.3547], ["N", 0.1667, 0.1667, 0.3547], ["N", 0.3333, 0.5, 0.3547], ["N", 0.5, 0.8333, 0.3547], ["N", 0.5, 0.3333, 0.3547], ["N", 0.6667, 0.6667, 0.3547], ["N", 0.8333, 1.0, 0.3547], ["N", 0.6667, 0.1667, 0.3547], ["N", 0.8333, 0.5, 0.3547], ["N", 0.0, 0.8333, 0.3547], ["N", 1.0, 0.3333, 0.3547], ["H", 0.3333, 1.0, 0.3334], ["H", 0.1667, 0.1667, 0.3334], ["H", 0.3333, 0.5, 0.3334], ["H", 0.5, 0.8333, 0.3334], ["H", 0.6667, 0.6667, 0.3334], ["H", 0.6667, 0.1667, 0.3334], ["H", 0.8333, 0.5, 0.3334], ["H", 0.0, 0.8333, 0.3334], ["H", 1.0, 0.3333, 0.3334], ["Ga", 0.0057, 0.4962, 0.9988], ["Ga", 0.1751, 0.8413, 0.9987], ["Ga", 0.0054, 0.0032, 0.0015], ["Ga", 0.1706, 0.3309, 0.0025], ["Ga", 0.3504, 0.6646, 0.9998], ["Ga", 0.337, 0.1686, 0.0034], ["Ga", 0.5076, 0.5016, 0.9975], ["Ga", 0.6655, 0.8346, 0.9989], ["Ga", 0.5121, 0.0043, 0.0032], ["Ga", 0.6641, 0.3347, 0.9968], ["Ga", 0.8356, 0.6725, 0.997], ["Ga", 0.839, 0.1717, 0.004], ["N", 0.1761, 0.6693, 0.0093], ["N", 0.3404, 0.9996, 0.0137], ["N", 0.1663, 0.1641, 0.0155], ["N", 0.3387, 0.4949, 0.0138], ["N", 0.5044, 0.833, 0.015], ["N", 0.5034, 0.3335, 0.0142], ["N", 0.6723, 0.6709, 0.0121], ["N", 0.8361, 0.9999, 0.0125], ["N", 0.6753, 0.1763, 0.0156], ["N", 0.8388, 0.5049, 0.0094], ["N", 0.0045, 0.8343, 0.0125], ["N", 0.0057, 0.3374, 0.0153], ["Ga", 0.1685, 0.6673, 0.0529], ["Ga", 0.3341, 0.9996, 0.0544], ["Ga", 0.1663, 0.1664, 0.0553], ["Ga", 0.335, 0.4992, 0.0541], ["Ga", 0.5008, 0.833, 0.0548], ["Ga", 0.5015, 0.3342, 0.0541], ["Ga", 0.6672, 0.6668, 0.0532], ["Ga", 0.833, 0.999, 0.0542], ["Ga", 0.6674, 0.1689, 0.055], ["Ga", 0.8331, 0.5002, 0.0524], ["Ga", 0.9999, 0.8326, 0.0537], ["Ga", 0.0009, 0.3345, 0.0552], ["N", 0.0, 0.5, 0.0674], ["N", 0.1667, 0.8333, 0.0674], ["N", 0.0, 0.0, 0.0674], ["N", 0.1667, 0.3333, 0.0674], ["N", 0.3333, 0.6667, 0.0674], ["N", 0.3333, 0.1667, 0.0674], ["N", 0.5, 0.5, 0.0674], ["N", 0.6667, 0.8333, 0.0674], ["N", 0.5, 0.0, 0.0674], ["N", 0.6667, 0.3333, 0.0674], ["N", 0.8333, 0.6667, 0.0674], ["N", 0.8333, 0.1667, 0.0674], ["Ga", 0.0, 0.5, 0.1082], ["Ga", 0.1667, 0.8333, 0.1082], ["Ga", 0.0, 0.0, 0.1082], ["Ga", 0.1667, 0.3333, 0.1082], ["Ga", 0.3333, 0.6667, 0.1082], ["Ga", 0.3333, 0.1667, 0.1082], ["Ga", 0.5, 0.5, 0.1082], ["Ga", 0.6667, 0.8333, 0.1082], ["Ga", 0.5, 0.0, 0.1082], ["Ga", 0.6667, 0.3333, 0.1082], ["Ga", 0.8333, 0.6667, 0.1082], ["Ga", 0.8333, 0.1667, 0.1082], ["N", 0.1667, 0.6667, 0.1215], ["N", 0.3333, 1.0, 0.1215], ["N", 0.1667, 0.1667, 0.1215], ["N", 0.3333, 0.5, 0.1215], ["N", 0.5, 0.8333, 0.1215], ["N", 0.5, 0.3333, 0.1215], ["N", 0.6667, 0.6667, 0.1215], ["N", 0.8333, 1.0, 0.1215], ["N", 0.6667, 0.1667, 0.1215], ["N", 0.8333, 0.5, 0.1215], ["N", 0.0, 0.8333, 0.1215], ["N", 1.0, 0.3333, 0.1215], ["Ga", 0.1667, 0.6667, 0.1623], ["Ga", 0.3333, 1.0, 0.1623], ["Ga", 0.1667, 0.1667, 0.1623], ["Ga", 0.3333, 0.5, 0.1623], ["Ga", 0.5, 0.8333, 0.1623], ["Ga", 0.5, 0.3333, 0.1623], ["Ga", 0.6667, 0.6667, 0.1623], ["Ga", 0.8333, 1.0, 0.1623], ["Ga", 0.6667, 0.1667, 0.1623], ["Ga", 0.8333, 0.5, 0.1623], ["Ga", 0.0, 0.8333, 0.1623], ["Ga", 1.0, 0.3333, 0.1623], ["N", 0.0, 0.5, 0.1756], ["N", 0.1667, 0.8333, 0.1756], ["N", 0.0, 0.0, 0.1756], ["N", 0.1667, 0.3333, 0.1756], ["N", 0.3333, 0.6667, 0.1756], ["N", 0.3333, 0.1667, 0.1756], ["N", 0.5, 0.5, 0.1756], ["N", 0.6667, 0.8333, 0.1756], ["N", 0.5, 0.0, 0.1756], ["N", 0.6667, 0.3333, 0.1756], ["N", 0.8333, 0.6667, 0.1756], ["N", 0.8333, 0.1667, 0.1756], ["Ga", 0.0, 0.5, 0.2164], ["Ga", 0.1667, 0.8333, 0.2164], ["Ga", 0.0, 0.0, 0.2164], ["Ga", 0.1667, 0.3333, 0.2164], ["Ga", 0.3333, 0.6667, 0.2164], ["Ga", 0.3333, 0.1667, 0.2164], ["Ga", 0.5, 0.5, 0.2164], ["Ga", 0.6667, 0.8333, 0.2164], ["Ga", 0.5, 0.0, 0.2164], ["Ga", 0.6667, 0.3333, 0.2164], ["Ga", 0.8333, 0.6667, 0.2164], ["Ga", 0.8333, 0.1667, 0.2164], ["N", 0.1667, 0.6667, 0.2297], ["N", 0.3333, 1.0, 0.2297], ["N", 0.1667, 0.1667, 0.2297], ["N", 0.3333, 0.5, 0.2297], ["N", 0.5, 0.8333, 0.2297], ["N", 0.5, 0.3333, 0.2297], ["N", 0.6667, 0.6667, 0.2297], ["N", 0.8333, 1.0, 0.2297], ["N", 0.6667, 0.1667, 0.2297], ["N", 0.8333, 0.5, 0.2297], ["N", 0.0, 0.8333, 0.2297], ["N", 1.0, 0.3333, 0.2297], ["H", 0.3333, 1.0, 0.2509], ["H", 0.1667, 0.1667, 0.2509], ["H", 0.3333, 0.5, 0.2509], ["H", 0.5, 0.8333, 0.2509], ["H", 0.6667, 0.6667, 0.2509], ["H", 0.6667, 0.1667, 0.2509], ["H", 0.8333, 0.5, 0.2509], ["H", 0.0, 0.8333, 0.2509], ["H", 1.0, 0.3333, 0.2509], ["N", 0.226, 0.2701, 0.8812], ["O", 0.2999, 0.0123, 0.6695], ["Si", 0.482, 0.6149, 0.6353], ["O", 0.7243, 0.0094, 0.7665], ["Si", 0.7783, 0.5014, 0.834], ["Si", 0.6798, 0.1169, 0.8895], ["O", 0.9177, 0.9587, 0.8581], ["O", 0.5277, 0.0947, 0.8306], ["O", 0.8489, 0.4149, 0.658], ["O", 0.776, 0.1329, 0.6233], ["Si", 0.0127, 0.526, 0.6533], ["Si", 0.1814, 0.0244, 0.9494], ["N", 0.4736, 0.0151, 0.6257], ["Si", 0.5817, 0.4661, 0.9329], ["Si", 0.94, 0.1318, 0.6339], ["O", 0.7401, 0.5244, 0.8657], ["Si", 0.0802, 0.2671, 0.7747], ["Si", 0.7938, 0.9138, 0.8811], ["O", 0.1654, 0.078, 0.8361], ["Si", 0.758, 0.4265, 0.8887], ["O", 0.7404, 0.21, 0.7958], ["Si", 0.7587, 0.3244, 0.6847], ["Si", 0.3879, 0.4063, 0.6799], ["N", 0.9504, 0.2834, 0.7556], ["O", 0.587, 0.0036, 0.9695], ["Si", 0.5584, 0.2596, 0.7518], ["O", 0.8031, 0.7269, 0.7641], ["N", 0.9574, 0.9935, 0.6233], ["O", 0.9369, 0.5047, 0.8908], ["Si", 0.6067, 0.2192, 0.808], ["Si", 0.0963, 0.3186, 0.6761], ["O", 0.2954, 0.1499, 0.967], ["O", 0.34, 0.3403, 0.8258], ["Si", 0.0199, 0.3205, 0.9495], ["O", 0.4749, 0.3378, 0.6657], ["O", 0.4945, 0.7956, 0.9202], ["O", 0.1834, 0.0956, 0.7079], ["La", 0.7859, 0.0168, 0.8147], ["O", 0.5889, 0.4643, 0.9667], ["O", 0.6473, 0.3634, 0.8226], ["O", 0.0567, 0.6573, 0.6735], ["Si", 0.692, 0.1445, 0.9532], ["O", 0.6313, 0.6024, 0.7169], ["Si", 0.9963, 0.874, 0.6369], ["O", 0.7257, 0.48, 0.919], ["O", 0.0293, 0.2965, 0.917], ["O", 0.6198, 0.7518, 0.624], ["O", 0.1496, 0.7979, 0.9001], ["O", 0.6507, 0.1725, 0.6696], ["O", 0.0316, 0.9032, 0.6693], ["O", 0.4089, 0.2004, 0.7364], ["O", 0.7093, 0.8388, 0.9584], ["O", 0.0997, 0.4498, 0.6613], ["O", 0.4621, 0.5675, 0.6675], ["Si", 0.0225, 0.9336, 0.8383], ["Si", 0.2782, 0.225, 0.7295], ["Si", 0.3247, 0.215, 0.8995], ["O", 0.2357, 0.3196, 0.6649], ["O", 0.6921, 0.7876, 0.8045], ["O", 0.673, 0.2744, 0.9614], ["Si", 0.34, 0.473, 0.808], ["O", 0.3508, 0.1774, 0.6227], ["La", 0.4179, 0.7063, 0.8718], ["O", 0.8129, 0.6286, 0.8146], ["O", 0.3472, 0.6105, 0.6217], ["O", 0.4472, 0.3301, 0.9197], ["O", 0.455, 0.5335, 0.7837], ["O", 0.9593, 0.1695, 0.6662], ["Si", 0.7176, 0.524, 0.7211], ["O", 0.1821, 0.2305, 0.7543], ["O", 0.2581, 0.5222, 0.9007], ["Si", 0.042, 0.6633, 0.7085], ["O", 0.865, 0.7245, 0.9567], ["N", 0.7032, 0.2675, 0.8798], ["O", 0.6768, 0.3936, 0.6986], ["O", 0.5778, 0.6085, 0.9261], ["La", 0.0156, 0.6496, 0.9306], ["O", 0.4559, 0.654, 0.9697], ["Si", 0.0014, 0.3852, 0.7256], ["O", 0.1405, 0.3094, 0.9654], ["Si", 0.4391, 0.0611, 0.8595], ["O", 0.3586, 0.582, 0.8324], ["N", 0.3844, 0.1761, 0.8695], ["O", 0.6543, 0.7817, 0.8721], ["Si", 0.159, 0.7944, 0.8667], ["N", 0.63, 0.3013, 0.6226], ["O", 0.2164, 0.073, 0.9176], ["Si", 0.2783, 0.2256, 0.8497], ["O", 0.862, 0.1948, 0.9635], ["O", 0.167, 0.8746, 0.9595], ["O", 0.1508, 0.6463, 0.8588], ["O", 0.6614, 0.4278, 0.7499], ["O", 0.6564, 0.1908, 0.744], ["O", 0.0537, 0.3714, 0.8648], ["Si", 0.327, 0.0199, 0.6368], ["O", 0.0349, 0.808, 0.8527], ["Si", 0.0137, 0.4915, 0.8612], ["Si", 0.6361, 0.1558, 0.6364], ["O", 0.0988, 0.3316, 0.7091], ["O", 0.8563, 0.8928, 0.9121], ["O", 0.6975, 0.1046, 0.9224], ["O", 0.9575, 0.8907, 0.8078], ["O", 0.9915, 0.1493, 0.7974], ["O", 0.9107, 0.4731, 0.8361], ["O", 0.3607, 0.3751, 0.7124], ["O", 0.0381, 0.5666, 0.6208], ["O", 0.049, 0.2628, 0.6159], ["Si", 0.814, 0.7518, 0.7965], ["O", 0.8927, 0.7236, 0.6237], ["O", 0.3045, 0.9064, 0.853], ["O", 0.1874, 0.4071, 0.792], ["O", 0.504, 0.2032, 0.7832], ["N", 0.081, 0.5579, 0.7258], ["O", 0.1688, 0.9099, 0.622], ["Si", 0.8568, 0.8597, 0.9445], ["O", 0.1437, 0.8363, 0.7116], ["O", 0.7771, 0.054, 0.8776], ["O", 0.4951, 0.4688, 0.6199], ["O", 0.8832, 0.6273, 0.7157], ["O", 0.516, 0.0051, 0.8811], ["O", 0.8593, 0.3063, 0.7058], ["La", 0.5934, 0.7074, 0.7549], ["Si", 0.5419, 0.7203, 0.9407], ["Si", 0.7716, 0.1718, 0.7625], ["O", 0.0205, 0.4664, 0.9594], ["Si", 0.1642, 0.9603, 0.6913], ["O", 0.0099, 0.9919, 0.9585], ["Si", 0.5001, 0.3288, 0.6335], ["Si", 0.1497, 0.3676, 0.891]]}, "definitions": "The barrier for holes is the channel's valence edge less the insulator's, and that for electrons is the insulator's conduction edge less the channel's. By our own rule, the glass's valence edge passes over one filled level for every 20 anions, which in oxides usually puts it 0.2 to 0.7 eV under the highest, and with nitrogen can put it further. Its conduction edge passes over up to as many empty levels that are spread over fewer than ten atoms.", "run_times": ["r²SCAN and HSE06 on the channel's crystal (4 atoms): 11 s on 16 vCPUs (Intel Xeon).", "melt, quench and vibrations of the glass with PET-MAD, 6 runs (114 atoms): 1,972 to 2,677 s each on 4 vCPUs (AMD EPYC).", "r²SCAN relaxation of the glass in the DFT code, 6 runs (114 atoms): 191 to 504 s each on 16 vCPUs (Intel Xeon).", "levels of the glass in the DFT code, once with HSE06 and twice with dielectric-dependent PBE0, 6 runs (114 atoms): 348 to 663 s each on 16 vCPUs (Intel Xeon).", "melt and quench of the insulator on the channel with PET-MAD, 10 runs (297 atoms): 982 to 4,004 s each on 16 vCPUs (AMD EPYC).", "r²SCAN relaxation of the stack in the DFT code, 10 runs (387 atoms): 355 to 2,331 s each on 16 vCPUs (Intel Xeon)."]}